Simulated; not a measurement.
{"formula": "NbVO4", "space_group": "Cmm2", "property": "lattice thermal conductivity", "of": {"temperature_K": 300}, "method": {"name": "harmonic phonons by finite displacements in r²SCAN+U", "program": "Our DFT code for the forces and phonopy 4.13 for the interpolation, with our own scripts for the force constants and sums", "known_error": "In our tests of r²SCAN, 11 of 136 crystals with a measured structure had an imaginary mode, and in 7 crystals whose lowest mode was at 20i to 73i cm⁻¹, VASP's lay within 9 cm⁻¹ of it."}, "notes": ["Its magnetic state has less symmetry than its space group, as has any distortion that comes with it, which can split modes, and where it makes two kinds of one named point, the softer is listed.", "Wavevectors q are in the reciprocal axes of the conventional cell.", "The remaining notes are on the crystal's structure and ground state.", "In our tests on oxides, the gap in r²SCAN with a U missed measured ones by 0.5 eV on average, and was about as often too wide as too narrow.", "r²SCAN+U can choose the wrong magnetic order, or give one to a crystal that really has none."], "caution": "Some of these results are doubtful; see the notes after them.", "structure": {"cell": {"a": 6.504, "b": 6.677, "c": 3.077}, "sites": [["Nb", "2a", 0, 0, 0], ["V", "2b", 0, 0.5, 0.4561], ["O", "4d", 0.3003, 0, 0.9463], ["O", "4e", 0, 0.1953, 0.4558]], "relaxed_in": "r²SCAN+U (U = 1 eV on V)", "starting_structure": "a calculated one from the Materials Project"}, "values": {"conductivity_W_per_m_K": null}, "ground_state": {"method": "r²SCAN+U", "program": "our DFT code", "energy_above_hull_meV_per_atom": 34, "magnetic_order": "antiferromagnetic"}, "notes_on_the_results": {"notes": ["No conductivity was calculated, since the Boltzmann equation needs every phonon to be real.", "There are imaginary modes at 2 of the 10 wavevectors that were calculated. The lowest calculated mode is 56i cm⁻¹ at q = (1, 0, 1/2). It has 85% of its kinetic energy on Nb and 14% on O, and moves the atoms mostly along b. Nb moves furthest. So the crystal would distort at 0 K, unless zero-point motion prevents it. Heat can make such a structure stable, which harmonic phonons can't show.", "Its d or f orbitals are ordered, and how its modes split depends on which of their states the search found.", "The remaining notes are on the crystal's structure and ground state.", "The crystal lies 34 meV per atom above another structure of this formula, one from OQMD in space group C2/m."]}, "run_times": {"this_property": ["Our DFT code, r²SCAN+U single point, 132 runs (spin-polarised): from 36 s (12 atoms, 400 k-points) to 8.3 min (48 atoms, 100 k-points) on 16 vCPUs (AMD EPYC), summing to 6.2 h.", "Our DFT code, PBEsol+U single point, 5 runs (12 atoms, spin-polarised): from 10 s (36 k-points, light settings) to 41 s (288 k-points) on 4 vCPUs (AMD EPYC), summing to 95 s.", "Our DFT code, PBEsol+U search for the lowest filling of the orbitals, 2 runs (12 atoms, 30 k-points, spin-polarised, light settings): 6 to 67 s each on 4 vCPUs (AMD EPYC).", "Our DFT code, PBEsol+U relaxation, 2 runs (12 atoms, spin-polarised): 21 s (140 k-points, 7 steps) and 28 s (288 k-points, 2 steps) on 16 vCPUs (AMD EPYC).", "Our DFT code, PBEsol+U single point with band energies, 2 runs (12 atoms, 288 k-points, spin-polarised): 16 s (bands at 21 k-points) and 29 s (bands at 223 k-points) on 16 vCPUs (AMD EPYC).", "Our DFT code, PBEsol+U DFPT permittivity and Born charges with their ground state (12 atoms, 160 k-points, 320-point k-mesh for the field's response in a reduced basis, 448-point k-mesh for the sum of the electric susceptibility, spin-polarised): 2.6 min on 16 vCPUs (AMD EPYC).", "phonopy, phonon spectrum and thermal properties from given force constants (6 atoms): 2 s on 4 vCPUs (Intel Xeon).", "phonopy, phonon density of states from given force constants (6 atoms): 2 s on 4 vCPUs (Intel Xeon).", "Together these used 101 vCPU-hours."]}}